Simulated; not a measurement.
{"formula": "EuPd2Bi2", "space_group": "P4/nmm", "property": "relaxed structure and formation energy", "method": {"name": "r²SCAN+rVV10", "program": "dft", "known_error": "On compounds with a large volume per atom in our tests, it missed measured formation enthalpies by 0.06 eV per atom and volumes by 1.7% on average. Its competing phases and elements may have used any of our builds. Put on one zero, their energies agreed within 0.13 meV per atom in nine of ten, but about one magnetic run in fifty ended in another state."}, "notes": ["A learned potential took the relaxation's first steps, and DFT finished it. No distortion of lower symmetry was looked for, except any that an order of spins or orbitals brings, so the crystal may be unstable against one.", "The hull is built from a list of measured and predicted phases of these elements, in the same method. Most of those were relaxed by a learned potential and then loosely by DFT, which in a few left the potential's cell as it was.", "In our tests the cohesive energies of 22 transition metals missed by 0.4 eV per atom on average, and a compound carries its elements' errors in proportion.", "Without spin–orbit coupling, which lowers free atoms of Tl, Pb, Bi and Po, the cohesive energy is too high.", "The states at the Fermi level are averaged over about 0.1 eV.", "A label such as Pd1 counts that element's sites, in the structure's order.", "A real form can lie above another if it is made at high pressure or temperature. DFT can also misrank two forms, as r²SCAN puts rutile above anatase, and hcp Co above bcc.", "r²SCAN can make the volume of a compound of divalent Eu 5% too small."], "caution": "Some of these results are doubtful; see the notes after them.", "structure": {"origin_choice": 2, "cell": {"a": 4.774, "c": 10.812}, "sites": [["Eu", "2c", 0.25, 0.25, 0.2351], ["Pd", "2a", 0.75, 0.25, 0], ["Pd", "2c", 0.25, 0.25, 0.6295], ["Bi", "2b", 0.75, 0.25, 0.5], ["Bi", "2c", 0.25, 0.25, 0.8745]], "relaxed_in": "r²SCAN+rVV10", "before_relaxation": {"source": "a calculated one from the Materials Project", "space_group": "P4/nmm", "origin_choice": 2, "cell": {"a": 4.819, "c": 10.84}, "sites": [["Eu", "2c", 0.25, 0.25, 0.2331], ["Pd", "2a", 0.75, 0.25, 0], ["Pd", "2c", 0.25, 0.25, 0.6292], ["Bi", "2b", 0.75, 0.25, 0.5], ["Bi", "2c", 0.25, 0.25, 0.875]]}}, "values": {"formation_energy_eV_per_atom": -0.627, "energy_above_hull_meV_per_atom": 31, "cohesive_energy_eV_per_atom": 3.9, "band_gap_eV": 0.0, "states_at_fermi_level_per_eV_per_atom": 0.53, "unenhanced_sommerfeld_coefficient_mJ_per_K2_per_mol_of_atoms": 1.26, "density_g_per_cm3": 10.55, "volume_Å3_per_atom": 24.64, "magnetic_order": "antiferromagnetic", "kind_of_order_is_decided_in_this_method": true, "net_moment_μB_per_formula_unit": 0.0, "formation_energy_with_spin_orbit_eV_per_atom": -0.582, "band_gap_with_spin_orbit_eV": 0.0, "states_at_fermi_level_with_spin_orbit_per_eV_per_atom": 0.72, "dimensions_of_bonding": 3, "is_polar": false, "nearest_neighbours_Å": {"Pd–Bi": 2.65, "Eu–Pd": 3.49}, "neighbours": {"Eu": "8 Pd (4 at 3.49 and 4 at 3.68 Å) and 8 Bi (4 at 3.58 and 4 at 3.73 Å) [1 more Bi at 3.90 Å]", "Pd1": "4 Bi at 2.75 Å, 4 Pd at 3.38 Å and 4 Eu at 3.49 Å", "Pd2": "5 Bi (1 at 2.65 and 4 at 2.77 Å) and 4 Eu at 3.68 Å", "Bi1": "4 Pd at 2.77 Å, 4 Bi at 3.38 Å and 4 Eu at 3.73 Å [distorted cuboctahedron]", "Bi2": "5 Pd (1 at 2.65 and 4 at 2.75 Å) and 4 Eu at 3.58 Å [1 more Eu at 3.90 Å]"}, "lowest_mixture_of_other_formulas": [{"formula": "EuPdBi", "space_group": "Pnma", "share_of_atoms": 0.6, "formation_energy_eV_per_atom": -0.892, "structure_is_by_analogy": true}, {"formula": "PdBi", "space_group": "P6_3/mmc", "share_of_atoms": 0.4, "formation_energy_eV_per_atom": -0.306, "structure_is_from": "the Materials Project"}], "energy_above_that_mixture_meV_per_atom": 31}, "notes_on_the_results": {"notes": ["The values with spin–orbit coupling rest on a further run, with no atom moved and the spins started along c. All the others leave it out. In our tests on four compounds of Pb, formation energies lay 0.12 eV per atom below measured enthalpies on average without the coupling, and 0.03 below with it. The coupling's change in the states at the Fermi level is only rough, above all near a band's edge, since its tetrahedra aren't corrected for the bands' curvature.", "The formation energy is relative to distorted bcc Eu (antiferromagnetic in r²SCAN+rVV10), fcc Pd (ferromagnetic in r²SCAN+rVV10, unlike the real metal; the moments lower that metal by about 10 meV per Pd atom) and rhombohedral Bi.", "Another structure of this formula, one built by analogy with a form of SrPd₂Bi₂, in space group P2_1/m, lies 6 meV per atom below the crystal. That structure has a formation energy of −0.633 eV per atom and 24.6 Å³ per atom, and is listed with 10 atoms in its primitive cell. On its own mesh of k-points, that structure's gap is zero in r²SCAN+rVV10 (a full calculation may find another magnetic order, and a gap that differs by about 1 eV).", "The relaxed crystal is itself among the listed phases, one from the Materials Project, and the Materials Project or the COD lists a sample in its space group.", "It has no gap, as the valence and conduction bands overlap, by at least 0.58 eV. r²SCAN puts europium's filled 4f states too high, which often closes a gap.", "Spin–orbit coupling's change in the states at the Fermi level is so large that it may come from a sharp peak in the density of states, and is then unreliable.", "r²SCAN+rVV10 can choose the wrong magnetic order in a metal."]}, "run_times": {"relaxation_and_ground_state": ["r²SCAN+rVV10 single point, 4 runs (10 atoms, spin-polarised): from 17 s (75 k-points) to 30 s (192 k-points, light settings) on 4 vCPUs (AMD EPYC), summing to 93 s.", "r²SCAN+rVV10 single point, 6 runs (spin-polarised): from 14 s (10 atoms, 384 k-points) to 59 s (20 atoms, 192 k-points) on 16 vCPUs (AMD EPYC), summing to 2.9 min.", "r²SCAN+rVV10 relaxation (10 atoms, 144 k-points, spin-polarised, 5 steps): 18 s on 16 vCPUs (AMD EPYC).", "r²SCAN+rVV10 single point with band energies (20 atoms, 192 k-points, bands at 107 k-points, spin-polarised): 91 s on 16 vCPUs (AMD EPYC).", "r²SCAN+rVV10 single point with density of states (20 atoms, 75 k-points, 600-point k-mesh for the density of states, spin-polarised): 70 s on 16 vCPUs (AMD EPYC).", "r²SCAN+rVV10+SOC single point with density of states (20 atoms, 75 k-points, 600-point k-mesh for the density of states): 28 min on 16 vCPUs (AMD EPYC).", "Together these used 9.1 vCPU-hours."]}}